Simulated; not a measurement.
{"formula": "SrIr2P2", "space_group": "P3_221", "property": "Seebeck coefficient against doping and temperature", "of": {"carriers": "electrons"}, "method": {"name": "Boltzmann equation at a constant relaxation time, on HSE06's bands with spin–orbit coupling, as our own script fitted them to its levels and r²SCAN's", "program": "The DFT code and BoltzTraP2 26.3.1", "known_error": "In our tests on 16 doped crystals with gaps under 1 eV in r²SCAN, it missed 66 measured coefficients by 20 μV/K in the median, and nine in ten by under 70."}, "notes": ["BoltzTraP2 interpolated the bands from 372 k-points that symmetry leaves distinct, and misses further points near the edges by about 2 meV.", "The undoped values hang on the gap, and the coefficient above all on the assumption that electrons and holes have the same relaxation time. At 300 K they hold only for a perfect crystal, since a real one's defects can outnumber so few carriers.", "Each mass is that of one parabolic band with as many electrons and the same conductivity or Seebeck coefficient. Those are of the electrons alone, and count the undoped crystal's own among them.", "The values without an axis are for grains of all orientations side by side.", "While one sign of carrier conducts, the coefficient depends on how the relaxation time changes with energy, and not on its length. The second set of values has scattering in proportion to the density of states, which in doped crystals missed measurements by more, nearly always falling short, and sometimes had the wrong sign.", "The highest power factor is sought among the dopings of 10¹⁷ to 10²¹ per cm³ that give the coefficient the carriers' own sign, and leave the Fermi level within 0.5 eV of the gap.", "Doping only moves the Fermi level in the static crystal's bands, which is crude at 10²¹ per cm³. Phonon drag and polarons are left out, and whether the crystal can be so doped or so heated isn't calculated.", "The remaining notes are on the crystal's structure and ground state.", "The ground state's two gaps alone don't show whether spin–orbit coupling has inverted the bands.", "With spin–orbit coupling a gap in r²SCAN is usually too narrow, unless the bands are inverted, so it needn't be nearer the real one than the gap without."], "caution": "Some of these results are doubtful; see the notes after them.", "values": {"net_doping_per_cm3": [1e+18, 1e+19, 1e+20, 1e+21], "seebeck_coefficient_microvolt_per_K": {"300 K": [-587, -390, -201, -73], "600 K": [-193, -444, -291, -121], "900 K": [-76, -149, -308, -154]}, "seebeck_coefficient_with_scattering_by_density_of_states_microvolt_per_K": {"300 K": [-522, -326, -147, -28], "600 K": [-208, -393, -234, -84], "900 K": [-97, -156, -266, -123]}, "seebeck_coefficient_by_axis_microvolt_per_K": {"a": {"300 K": [-588, -391, -201, -71], "600 K": [-299, -454, -288, -116], "900 K": [-173, -231, -312, -146]}, "c": {"300 K": [-584, -387, -201, -77], "600 K": [-54, -427, -297, -130], "900 K": [35, -47, -301, -166]}}, "conductivity_over_relaxation_time_1e18_per_ohm_m_s": {"300 K": [0.038, 0.38, 3.6, 26], "600 K": [0.12, 0.32, 2.9, 24], "900 K": [0.95, 1.0, 2.7, 22]}, "conductivity_over_relaxation_time_by_axis_1e18_per_ohm_m_s": {"a": {"300 K": [0.037, 0.37, 3.5, 24], "600 K": [0.1, 0.3, 2.8, 22], "900 K": [0.75, 0.83, 2.5, 20]}, "c": {"300 K": [0.041, 0.4, 3.8, 28], "600 K": [0.15, 0.35, 3.1, 27], "900 K": [1.3, 1.3, 3.0, 26]}}, "undoped_seebeck_coefficient_microvolt_per_K": {"300 K": -126, "600 K": -76, "900 K": -67}, "undoped_seebeck_coefficient_with_scattering_by_density_of_states_microvolt_per_K": {"300 K": -180, "600 K": -109, "900 K": -90}, "undoped_seebeck_coefficient_by_axis_microvolt_per_K": {"a": {"300 K": -277, "600 K": -201, "900 K": -166}, "c": {"300 K": 76, "600 K": 74, "900 K": 44}}, "undoped_conductivity_over_relaxation_time_1e18_per_ohm_m_s": {"300 K": 0.00031, "600 K": 0.11, "900 K": 0.94}, "undoped_conductivity_over_relaxation_time_by_axis_1e18_per_ohm_m_s": {"a": {"300 K": 0.00027, "600 K": 0.091, "900 K": 0.75}, "c": {"300 K": 0.0004, "600 K": 0.15, "900 K": 1.3}}, "undoped_carriers_of_each_sign_per_cm3": {"300 K": 4500000000000000.0, "600 K": 2.1e+18, "900 K": 2.2e+19}, "fermi_level_above_the_conduction_band_bottom_eV": {"300 K": [-0.11, -0.05, 0.02, 0.14], "600 K": [-0.24, -0.17, -0.05, 0.12], "900 K": [-0.25, -0.23, -0.12, 0.09]}, "conductivity_mass_in_electron_masses": {"300 K": [0.74, 0.74, 0.79, 1.1], "600 K": [0.95, 0.95, 0.98, 1.2], "900 K": [1.1, 1.1, 1.1, 1.3]}, "seebeck_mass_in_electron_masses": {"300 K": [2.1, 2.1, 2.1, 2.5], "600 K": [2.2, 2.2, 2.2, 2.3], "900 K": [2.2, 2.2, 2.2, 2.1]}, "highest_power_factor_over_relaxation_time_1e10_W_per_m_K2_s": {"300 K": 15, "600 K": 37, "900 K": 52}, "doping_at_that_power_factor_per_cm3": {"300 K": 2e+20, "600 K": 6e+20, "900 K": 8e+20}, "seebeck_coefficient_at_that_power_factor_microvolt_per_K": {"300 K": -158, "600 K": -152, "900 K": -168}, "gap_of_these_bands_eV": 0.51}, "structure": {"cell": {"a": 6.729, "c": 7.11}, "sites": [["Sr", "3a", 0.3997, 0, "2/3"], ["Ir", "3a", 0.8707, 0, "2/3"], ["Ir", "3b", 0.4902, 0, "1/6"], ["P", "6c", 0.1232, 0.7839, 0.0422]], "relaxed_in": "r²SCAN", "starting_structure": "a calculated one from the Materials Project"}, "ground_state": {"method": "r²SCAN", "program": "dft", "energy_above_hull_meV_per_atom": 0, "magnetic_order": "none"}, "notes_on_the_results": {"notes": ["The bands are r²SCAN's, corrected by a fit to HSE06's own levels at 48 k-points. Near the edges the fit misses a point that is left out of it by about 6 meV, on average.", "The bands have a gap of 0.51 eV, against a gap of 0.28 eV in r²SCAN with spin–orbit coupling.", "Within 0.3 eV of their bottom, the conduction bands have minima at a point near k = (0, 0.3, 0.18) (6 valleys, with one spin), at a point near k = (0.3, 0, 0.1) (6 valleys, with one spin), at a point near k = (0.22, 0, 0.07) (one valley, with one spin, 0.12 eV higher), at a point near k = (0, 0.32, 0.22) (6 valleys, with one spin, 0.13 eV higher) and further off at other points. Here k is in the reciprocal axes of the conventional cell. Valleys with a barrier of under 15 meV between them count as one. Where the coupling parts the spins, a valley that is named for a point may lie beside it.", "The undoped crystal's own electrons and holes change the coefficient by 10 μV/K or more up to 10¹⁹ per cm³ at 600 K and up to 10²⁰ at 900 K, and the second set's often at heavier doping and lower temperature too. Those values hang on the gap, and on giving electrons and holes the same relaxation time.", "The remaining notes are on the crystal's structure and ground state.", "In r²SCAN, a gap as narrow as this crystal's is often half the real one, or less."]}, "run_times": {"this_property": ["r²SCAN+SOC single point with band energies, 11 runs (15 atoms, 100 k-points): from 23 s (bands at 9 k-points) to 88 s (bands at 76 k-points) on 16 vCPUs (AMD EPYC), summing to 9.9 min.", "Gaussian-process model of a hybrid's correction to the bands, 4 runs: 3 s each on 4 vCPUs (AMD EPYC), summing to 12 s.", "HSE06+SOC single point with band energies, 4 runs (15 atoms, 18 k-points, light settings): from 2.5 min (bands at 9 k-points) to 3.4 min (bands at 12 k-points) on 32 vCPUs (AMD EPYC), summing to 12 min.", "BoltzTraP2, band interpolation and Boltzmann transport (15 atoms, 16 bands, 372 irreducible k-points): 13 s on 4 vCPUs (AMD EPYC).", "BoltzTraP2, band interpolation and search for valleys (15 atoms, 16 bands, 372 irreducible k-points): 11 s on 4 vCPUs (AMD EPYC).", "Together these used 8.9 vCPU-hours."]}}